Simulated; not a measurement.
{"formula": "C12H18Dy2N2NiO20", "space_group": "P-1", "property": "orbital make-up of the electronic states", "method": {"name": "r²SCAN+U+rVV10 (U = 2.4 eV on Ni), with Löwdin's projections of the states", "program": "our DFT code", "known_error": "In our tests on eleven compounds of Cr to Ni, VASP's U, which acts on other orbitals than our DFT code's, gave the d states 1 to 9 points more of the valence edge, in one made the lowest empty state another band's, and moved the d states' centre up by up to 0.4 eV and the anion's p down by up to 0.6 in the five where those were compared, while another choice of orbitals often changes a share by 10 to 60% of itself."}, "notes": ["Our DFT code projects the states on free atoms' orbitals, made orthogonal by Löwdin's method, and our own script averages over energy, so counts and shares are approximate.", "A shell's centre is the mean energy of the middle 80% of its filled states, over all its element's atoms, and its marks are the means around their 10% and 90% points. Its count includes its share of the bonds, so a formally empty shell has one too.", "What a shell has below the lowest energy that is counted, as in the 2s bands of N, O and F, is left out, so its count can be short.", "Energies are from the valence-band top, and states are counted down to −12 eV. A shell may have gaps between its marks, so its centre is a mean and needn't be a level. Weight in a distant band can pull a mark far out, and the centre too.", "The U lowers the filled states of the shell that it acts on and raises the empty ones, so these figures depend on its size.", "The shares of the highest filled and the lowest empty state are means over any states that are degenerate with them. Those within 0.3 eV can differ, since a flatter band nearby can outweigh that state.", "The rest of the states lies in shells that aren't named, such as most elements' outer s, or in no orbital, as between the atoms. Most metals' empty p shells aren't projected on, so their neighbours' counts and shares take in part of that weight.", "The d shell of Dy is wide enough to take in part of the neighbours' states, so its weight in the filled states can be too high.", "The remaining notes are on the crystal's structure and ground state.", "Dy is calculated as trivalent, with its 4f electrons held in the core, so their moment and levels are left out. Its PAW file is pslibrary's, regenerated with an added f projector that was set by agreement with VASP.", "In our tests on oxides of divalent Mn or Ni, the gap in r²SCAN with a U was mostly too narrow, by up to 1.8 eV.", "r²SCAN+U+rVV10 can choose the wrong magnetic order, or give one to a crystal that really has none."], "caution": "The crystal's structure or ground state is in some doubt; see the notes after the results.", "structure": {"cell": {"a": 7.282, "b": 8.289, "c": 9.703, "alpha": 80.05, "beta": 84.28, "gamma": 84.54}, "sites": [["N", "2i", 0.098, 0.056, 0.1779], ["H", "2i", 0.0102, 0.9843, 0.3949], ["H", "2i", 0.1184, 0.1764, 0.1725], ["H", "2i", 0.1508, 0.8851, 0.7057], ["H", "2i", 0.1597, 0.3556, 0.3186], ["H", "2i", 0.2505, 0.2496, 0.4478], ["H", "2i", 0.2728, 0.8717, 0.2942], ["H", "2i", 0.3829, 0.0446, 0.2074], ["H", "2i", 0.3837, 0.7183, 0.8788], ["H", "2i", 0.4567, 0.3213, 0.2404], ["Dy", "2i", 0.3131, 0.4017, 0.7894], ["Ni", "1a", 0, 0, 0], ["C", "2i", 0.0453, 0.9881, 0.708], ["C", "2i", 0.0584, 0.4614, 0.0612], ["C", "2i", 0.139, 0.1348, 0.7316], ["C", "2i", 0.2784, 0.9623, 0.1977], ["C", "2i", 0.348, 0.8676, 0.0807], ["C", "2i", 0.4083, 0.5474, 0.4757], ["O", "2i", 0.0204, 0.5446, 0.8164], ["O", "2i", 0.106, 0.1828, 0.8504], ["O", "2i", 0.2202, 0.4078, 0.0299], ["O", "2i", 0.2474, 0.8622, -0.0169], ["O", "2i", 0.2486, 0.2073, 0.6388], ["O", "2i", 0.2575, 0.271, 0.3455], ["O", "2i", 0.2745, 0.5533, 0.5665], ["O", "2i", 0.4102, 0.6109, 0.3484], ["O", "2i", 0.4247, 0.6458, 0.8104], ["O", "2i", 0.5077, 0.7963, 0.086]], "relaxed_in": "r²SCAN+U+rVV10 (U = 2.4 eV on Ni)", "starting_structure": "a measured one from the Crystallography Open Database"}, "values": {"filled_shells": {"N 2p": {"electrons_per_atom": 3.7, "centre_eV": -5.16, "lower_mark_eV": -8.4, "upper_mark_eV": -1.3}, "H 1s": {"electrons_per_atom": 0.5, "centre_eV": -6.2, "lower_mark_eV": -8.5, "upper_mark_eV": -3.1}, "Dy 5d": {"electrons_per_atom": 1.2, "centre_eV": -4.58, "lower_mark_eV": -7.9, "upper_mark_eV": -1.6}, "Ni 3d": {"electrons_per_atom": 8.2, "centre_eV": -2.44, "lower_mark_eV": -5.1, "upper_mark_eV": -1.0}, "C 2p": {"electrons_per_atom": 2.1, "centre_eV": -6.07, "lower_mark_eV": -9.2, "upper_mark_eV": -2.8}, "O 2p": {"electrons_per_atom": 4.7, "centre_eV": -3.91, "lower_mark_eV": -7.8, "upper_mark_eV": -1.4}}, "shares_within_0.3_eV_of_the_valence_band_top_percent": {"N 2p": 35, "O 2p": 25, "Ni 3d": 25, "C 2p": 4, "H 1s": 4, "the rest": 8}, "shares_within_0.3_eV_of_the_conduction_band_bottom_percent": {"C 2p": 47, "O 2p": 46, "Dy 5d": 2, "H 1s": 1, "the rest": 4}, "shares_of_the_highest_filled_state_percent": {"N 2p": 36, "O 2p": 25, "Ni 3d": 24, "C 2p": 4, "H 1s": 3, "the rest": 8}, "shares_of_the_lowest_empty_state_percent": {"O 2p": 46, "C 2p": 46, "Dy 5d": 2, "H 1s": 1, "the rest": 5}, "other_spins_edge_below_the_valence_band_top_eV": 0.55, "other_spins_edge_above_the_conduction_band_bottom_eV": 0.0, "top_and_bottom_have_opposite_spins": true}, "ground_state": {"method": "r²SCAN+U+rVV10", "program": "our DFT code", "energy_above_hull_meV_per_atom": 108, "magnetic_order_without_4f_moments": "ferromagnetic", "kind_of_order_is_decided_in_this_method": false}, "notes_on_the_results": {"notes": ["The remaining notes are on the crystal's structure and ground state.", "The magnetic order is undecided, since the lowest states are too close to rank with confidence. The spins lie 7.3 Å or more apart and hardly couple, so they would be paramagnetic at all but the lowest temperatures."]}, "run_times": {"this_property": ["Our DFT code, r²SCAN+U+rVV10 single point with density of states (55 atoms, 36 k-points, 336-point k-mesh for the density of states, spin-polarised): 6.8 min on 16 vCPUs (AMD EPYC)."]}}